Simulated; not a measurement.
{"molecule": "HfH(NMe2)3", "what": "The cross section and rate for the ionisation of tris(dimethylamido)hydridohafnium by electrons, with its polarisability, in the gas", "formula": "C6H19HfN3", "ligands": {"NMe2": "dimethylamido"}, "about": "Each species is calculated as one molecule in vacuum, in its lowest form found. Molecules are chosen to fill series, and some have never been made.", "series": ["The ions of Hf(NMe2)3X, in the gas", "The ions of HfHX3, in the gas", "The ions of HfH₄₋ₙ(NMe2)ₙ, in the gas", "The ions of HfH(NMe2)ₙ, in the gas"], "method": {"structure": "The lowest form found of the neutral, a singlet, from starts that the learned potential OrbMol-v2 proposed. It was relaxed in ωB97X-D3(BJ), in PySCF.", "cross_section": "The binary-encounter-Bethe (BEB) model of Kim and Rudd (Phys. Rev. A 50, 3954), a formula with no fitted constant, on the binding and kinetic energies of Hartree–Fock orbitals from PySCF 2.15.1. Those are in def2-TZVP. The level with the largest share (56%) of the orbital that ωB97X-D3(BJ)'s ion lacks is moved to ωB97M-V's vertical ionisation energy, as is any that lies above that, and the others keep Hartree–Fock's energies, which are often too deep. The rates depend strongly on those levels, so they're rougher than the peak. It's the total over all the ions that a collision gives, but leaves out excitation followed by autoionisation. Orbitals of like energies are listed together. Atoms beyond Ne have that basis uncontracted, and SBKJC core potentials, after Huo and Kim (Chem. Phys. Lett. 319, 576). Ionisation from those cores is left out.", "on_G₀W₀'s_levels": "The same sum, on ωB97X-D3(BJ)'s orbitals in that basis, with their binding energies from PySCF's G₀W₀ (density-fitted, by analytic continuation), and with no level moved. Each estimates a band of the photoelectron spectrum, without spin–orbit coupling, though beyond about 20 eV a real band often breaks up into satellites. Levels that DFT puts deeper than 40 eV only keep DFT's energies, and are marked so. A level's make-up is Löwdin's, in the free atoms' orbitals.", "dipole_and_polarisability": "ωB97M-V without its VV10 term, in PySCF, with all electrons in x2c-TZVPPall and diffuse functions. The polarisability is the electronic part alone, from the dipole in small static fields."}, "checks_against_measurements": ["On 1 measured peak cross section of a transition metal's compound, BEB on Hartree–Fock's levels is off by 0.30 Å² (2.0%), but that is too few to judge. BEB on G₀W₀'s levels is off by 9.7%.", "The rates, and the cross sections away from the peak, aren't checked.", "On 23 measured first photoelectron bands of transition metals' compounds (mostly closed shells), G₀W₀ is off by a mean of 0.25 eV (2.6%) and at most 0.7 eV, which passes the limit of 5% that was set beforehand. Their deeper levels aren't checked.", "On 16 measured polarisabilities (of hydrides, halides, three metallocenes and OsO4), ωB97M-V is off by a mean of 0.31 Å³ (3.6%), which passes the limit of 6% that was set beforehand, as do its trends. It had no case like this one, so this counts as unchecked."], "vertical_ionisation_energy_eV": {"ωB97M-V": 8.1, "PBE0-D3(BJ)": 7.62, "r²SCAN-D4": 7.29, "B2GP-PLYP-D3(BJ)": 8.07}, "Hartree–Fock_orbitals_[binding_eV,kinetic_eV,electrons]": [[9.3, 38.4, 2], [9.4, 39.2, 4, "moved to the ionisation energy"], [10.6, 17.7, 2], [12.4, 41.0, 6], [13.9, 33.5, 6], [14.7, 27.4, 6], [16.3, 33.5, 6], [16.8, 27.5, 10], [17.5, 27.7, 2], [22.4, 39.8, 6], [25.8, 36.7, 6], [31.9, 47.1, 6], [44.2, 42.8, 6], [80.7, 33.1, 2], [306.2, 436.0, 12], [422.4, 601.9, 6]], "BEB_cross_section_Å²": {"10 eV": 0.838, "12 eV": 2.1, "15 eV": 4.6, "20 eV": 10.4, "30 eV": 19.2, "50 eV": 26.5, "70 eV": 28.1, "100 eV": 27.4, "200 eV": 21.8, "500 eV": 12.8, "1000 eV": 7.75}, "its_peak": {"eV": 74, "Å²": 28.1}, "BEB_rate_coefficient_for_Maxwellian_electrons_m³_per_s": {"kT = 2 eV": {"value": 1.1e-15, "with_the_methods'_highest_and_lowest_ionisation_energies": [1.1e-15, 1.7e-15]}, "kT = 3 eV": {"value": 7.2e-15, "with_the_methods'_highest_and_lowest_ionisation_energies": [7.2e-15, 9.2e-15]}, "kT = 5 eV": {"value": 4.1e-14, "with_the_methods'_highest_and_lowest_ionisation_energies": [4.1e-14, 4.7e-14]}, "kT = 10 eV": {"value": 2e-13, "with_the_methods'_highest_and_lowest_ionisation_energies": [2e-13, 2.1e-13]}}, "on_G₀W₀'s_levels": {"G₀W₀_levels_[binding_eV,kinetic_eV,electrons,make-up]": [[8.4, 39.7, 6, "65% N 2p"], [9.6, 18.8, 2, "60% H 1s, 25% Hf 5d"], [11.2, 42.4, 6, "43% N 2p"], [13.1, 33.8, 6, "52% C 2p, 34% H 1s"], [13.8, 28.1, 6, "59% C 2p, 38% H 1s"], [15.0, 33.9, 6, "49% C 2p, 26% N 2p"], [15.5, 28.2, 10, "50% C 2p, 24% H 1s"], [16.1, 27.6, 2, "46% C 2p, 23% N 2p"], [19.8, 40.8, 6, "32% H 1s, 23% C 2p"], [22.9, 37.9, 6, "47% C 2s, 31% H 1s"], [27.1, 47.7, 6, "41% N 2s, 27% C 2s"], [39.1, 43.2, 2, "98% Hf 5p"], [40.1, 42.6, 4, "95% Hf 5p", "DFT's"], [72.1, 33.5, 2, "96% Hf 5s", "DFT's"], [280.1, 435.5, 12, "99% C 1s", "DFT's"], [391.4, 601.4, 6, "100% N 1s", "DFT's"]], "BEB_cross_section_Å²": {"10 eV": 0.91, "12 eV": 2.53, "15 eV": 5.72, "20 eV": 12.7, "30 eV": 22.5, "50 eV": 30.2, "70 eV": 31.6, "100 eV": 30.6, "200 eV": 24.1, "500 eV": 14.0, "1000 eV": 8.49}, "its_peak": {"eV": 72, "Å²": 31.7}, "BEB_rate_coefficient_for_Maxwellian_electrons_m³_per_s": {"kT = 2 eV": 1.3e-15, "kT = 3 eV": 8.7e-15, "kT = 5 eV": 4.9e-14, "kT = 10 eV": 2.3e-13}, "agreement": "Its first level, at 8.34 eV, is 3% above ωB97M-V's vertical ionisation energy. Its peak is 13% above that on Hartree–Fock's levels, and its rate at kT = 3 eV is 20% above theirs."}, "in_ωB97M-V": {"dipole_moment_D": 2.01, "mean_polarisability_Å³": 22.4}, "atoms_in_ωB97X-D3(BJ)_Å": "Hf 0.000 0.000 0.000; H -0.232 1.879 0.110; C -0.234 -0.039 -2.881; N 0.708 -0.437 -1.849; C 1.912 -1.045 -2.364; H 0.198 0.702 -3.580; H -0.591 -0.902 -3.477; H -1.127 0.437 -2.430; H 2.466 -0.360 -3.036; H 2.583 -1.323 -1.537; H 1.693 -1.965 -2.941; C 2.619 0.075 1.222; N 1.326 -0.551 1.432; C 1.278 -1.413 2.590; H 3.421 -0.669 1.048; H 2.922 0.709 2.076; H 2.592 0.736 0.333; H 0.275 -1.856 2.695; H 1.506 -0.862 3.523; H 2.005 -2.245 2.513; C -2.675 -1.721 -0.471; N -1.804 -0.872 0.309; C -2.321 -0.562 1.630; H -3.667 -1.255 -0.632; H -2.846 -2.698 0.022; H -2.230 -1.919 -1.459; H -1.622 0.104 2.175; H -3.291 -0.031 1.587; H -2.456 -1.469 2.252", "run_times": ["ωB97X-D3(BJ) relaxations of a neutral species, with its vibrations, and its single points in four functionals and with spin–orbit coupling, and its ions at that structure, its Hartree–Fock orbitals and its dipole in small fields, in PySCF (29 atoms): 1,832 s on 16 vCPUs (AMD EPYC).", "ωB97X-D3(BJ) single points of a neutral and its cation, with the neutral's Hartree–Fock orbitals and G0W0 levels, in PySCF (29 atoms): 243 s on 16 vCPUs (AMD EPYC)."]}